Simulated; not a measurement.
{"formula": "Sr2Pt3AgGa4", "space_group": "P-4m2", "property": "plasma frequency and Fermi velocity", "method": {"name": "r²SCAN", "program": "The DFT code and BoltzTraP2 26.3.1", "known_error": "In our tests on 28 metals, its plasma frequencies missed the measured ones by 13% in the median and were mostly too high, most of all in the magnets Fe and FeSn, at 1.7 and 2.6 times the measured."}, "notes": ["BoltzTraP2 interpolated the bands from 115 irreducible k-points. The sums over the Fermi surface are at 300 K, without spin–orbit coupling. The plasma frequency is Drude's, unscreened. All electrons are taken to have one mean free path λ, which isn't calculated. Correlations that make electrons heavier are left out."], "structure": {"cell": {"a": 4.459, "c": 10.161}, "sites": [["Sr", "2g", 0, 0.5, 0.2513], ["Pt", "1a", 0, 0, 0], ["Pt", "2g", 0, 0.5, 0.625], ["Ag", "1b", 0.5, 0.5, 0], ["Ga", "1c", 0.5, 0.5, 0.5], ["Ga", "1d", 0, 0, 0.5], ["Ga", "2g", 0, 0.5, 0.8719]], "relaxed_in": "r²SCAN", "starting_structure": "a calculated one from the Alexandria database"}, "values": {"plasma_frequency_eV": 4.32, "rms_fermi_velocity_1e5_m_per_s": 5.5, "resistivity_times_mean_free_path_1e-16_ohm_m2": 15.0, "lowest_plasma_frequency_eV": 3.16, "highest_plasma_frequency_eV": 4.8, "resistivity_times_mean_free_path_along_best_axis_1e-16_ohm_m2": 11.9, "resistivity_times_mean_free_path_along_worst_axis_1e-16_ohm_m2": 30.6}, "ground_state": {"method": "r²SCAN", "program": "dft", "energy_above_hull_meV_per_atom": 8, "magnetic_order": "none"}, "notes_on_the_results": {"notes": ["The plasma frequency is 4.80 eV in the ab plane and 3.16 along c, with a root mean square of 4.32. On their own k-mesh, these sums have 0.48 states per eV and atom at the Fermi level.", "The resistivity times λ is 11.9 × 10⁻¹⁶ Ω m² in the ab plane and 30.6 along c, with a harmonic mean of 15.0."]}, "run_times": {"this_property": ["r²SCAN single point with band energies (10 atoms, 256 k-points, bands at 50 k-points): 28 s on 4 vCPUs (AMD EPYC).", "r²SCAN single point with band energies, 2 runs (10 atoms, 256 k-points): 10 s (bands at 115 k-points) and 36 s (bands at 320 k-points) on 16 vCPUs (AMD EPYC).", "BoltzTraP2, band interpolation and Boltzmann transport, 2 runs (10 atoms, 10 bands): 7 s (115 irreducible k-points) and 8 s (50 irreducible k-points) on 4 vCPUs (AMD EPYC).", "Together these used 15 vCPU-minutes."]}}